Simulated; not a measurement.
{"formula": "Mg5In6Sn", "space_group": "Immm", "property": "surface energy and work function", "of": {"face": "(0 1 1)", "terminations": ["Sn, with In at 0.66 Å beneath it as cut", "In, with Mg at 0.53 Å and In at 1.34 Å beneath it as cut"]}, "method": {"name": "r²SCAN on a slab", "program": "dft", "known_error": "In our r²SCAN tests, work functions were 0.2 eV too low on average and up to 0.7 (37 faces of 16 crystals), and five elements' mean surface energies within 21% of measurement; compounds' are untested."}, "notes": ["The surface stress is rough: in our test on one face of a metal, it went from 0.8 to 1.9 N/m with the mesh and the thickness.", "The cut breaks 21.4 Mg–In (3.16 to 3.26 Å), 10.7 In–Sn (3.28 to 3.31 Å), 5.3 In–In (3.17 Å) and 5.3 Mg–Sn (3.15 Å) bonds per nm², for the two new faces together.", "The slab's two sides differ, so its energy and stress are their means, and any pair of numbers is in the order of the terminations.", "The slab is bare and stoichiometric. A learned potential (PET-OMat) chose its cut and starting positions, from which r²SCAN relaxed it, with its middle held. A reconstruction may have been missed, and no other thickness was tried.", "The values leave out spin–orbit coupling."], "structure": {"cell": {"a": 4.578, "b": 8.974, "c": 13.67}, "sites": [["Mg", "2a", 0, 0, 0], ["Mg", "4i", 0, 0, 0.3415], ["Mg", "4j", 0.5, 0, 0.1728], ["In", "4h", 0, 0.266, 0.5], ["In", "8l", 0, 0.2419, 0.17], ["Sn", "2d", 0.5, 0, 0.5]], "relaxed_in": "r²SCAN", "starting_structure": "a calculated one from the Alexandria database", "slab": {"atoms": 24, "thickness_A": 15.0, "surface_cell": {"a": 4.58, "b": 8.49, "gamma": 74.4}}}, "values": {"mean_surface_energy_J_per_m2": 0.58, "work_function_eV": [4.12, 3.93], "mean_tensile_surface_stress_averaged_over_directions_N_per_m": 1.2, "outer_atoms_move_out_from_slab_middle_A": [{"Sn": -0.18}, {"In": -0.17}]}, "ground_state": {"method": "r²SCAN", "program": "dft", "energy_above_hull_meV_per_atom": 51, "magnetic_order": "none"}, "notes_on_the_results": {"notes": ["Another cut of this face gives 0.56 J/m²."]}, "run_times": {"this_property": ["The learned potential PET-OMat, first guess at the structure, which DFT may not use (12 atoms): 9 s on 4 vCPUs (AMD EPYC).", "The learned potential PET-OMat, screening and relaxations of candidate slabs, 3 runs (at most 112 atoms): from 37 s (1 face) to 5.6 min (14 faces) on 16 vCPUs, summing to 7.5 min.", "r²SCAN relaxation in a fixed cell, 5 runs (cell with vacuum): from 36 s to 2.6 min (both of those: 24 atoms, 40 k-points, 4 steps) on 16 vCPUs, summing to 7.8 min.", "r²SCAN single point, 9 runs: from 39 s (24 atoms, 84 k-points, cell with vacuum) to 3.2 min (48 atoms, 42 k-points, cell with vacuum) on 16 vCPUs, summing to 12 min.", "Together these used 7.4 vCPU-hours.", "These runs were for 5 cuts of its faces together."]}}